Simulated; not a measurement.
{"formula": "Mn3TiSe6", "space_group": "R3", "property": "electric field gradients and quadrupole couplings", "method": {"name": "r²SCAN", "program": "dft", "known_error": "In our tests on 74 crystals, none a known magnet or with a U, 83 quadrupole couplings lay typically 10% from the measured ones, but small ones can be far off, and in four salts with nearly degenerate d orbitals Fe's Mössbauer splittings were mostly 1.6 to 3 times too large."}, "notes": ["The gradients are for atoms at rest. Vzz is the tensor's principal value of largest size. A coupling is the size of eQVzz/h, for the isotope's tabulated quadrupole moment Q (Stone, IAEA, INDC(NDS)-0833, 2021). A site's number counts its element's sites in the structure's order.", "The gradients are those of the magnetic state, whose order, uneven filling of the orbitals or slight distortion can give a site a gradient or an asymmetry that the structure's symmetry forbids. Where it makes a site's atoms differ, the largest is given. An NQR line leaves out the hyperfine field of that order, which would split it.", "The remaining notes are on the crystal's structure and ground state.", "Without a U, r²SCAN can turn an insulating sulfide or selenide with moments into a metal, as r²SCAN did GaV₄S₈ in our tests, though most such metals had no gap in HSE06 either.", "r²SCAN can give a metal moments that are too large, or that the real one lacks, and can choose the wrong order."], "caution": "Some of these results are doubtful; see the notes after them.", "structure": {"cell": {"a": 6.489, "c": 17.571}, "sites": [["Mn", "3a", 0, 0, 0], ["Mn", "3a", 0, 0, 0.1875], ["Mn", "3a", 0, 0, 0.4962], ["Ti", "3a", 0, 0, 0.6834], ["Se", "9b", 0.0078, 0.6913, 0.5917], ["Se", "9b", 0.0199, 0.3466, 0.7574]], "relaxed_in": "r²SCAN", "starting_structure": "a calculated one from the Alexandria database"}, "values": {"sites": {"Mn1": {"Vzz_1e21_V_per_m2": -0.27, "asymmetry": 0.0, "Vzz_axis": "along c", "isotope": "55Mn", "quadrupole_coupling_size_MHz": 2.17, "highest_NQR_line_MHz": 0.651}, "Mn2": {"Vzz_1e21_V_per_m2": 0.1, "asymmetry": 0.0, "Vzz_axis": "along c", "isotope": "55Mn", "quadrupole_coupling_size_MHz": 0.821, "highest_NQR_line_MHz": 0.246}, "Mn3": {"Vzz_1e21_V_per_m2": -0.03}, "Ti": {"Vzz_1e21_V_per_m2": 0.9, "asymmetry": 0.0, "isotope": "49Ti", "quadrupole_coupling_size_MHz": 5.36, "highest_NQR_line_MHz": 1.15}, "Se1": {"Vzz_1e21_V_per_m2": -12.4, "asymmetry": 0.71}, "Se2": {"Vzz_1e21_V_per_m2": 11.1, "asymmetry": 0.97}}}, "ground_state": {"method": "r²SCAN", "program": "dft", "energy_above_hull_meV_per_atom": 64, "magnetic_order": "ferromagnetic"}, "notes_on_the_results": {"notes": ["By Löwdin's projections, Mn1's d orbitals hold 5.36 electrons, and dxy + dx²−y² − (dxz + dyz)/2 − dz² is −0.01, with z along the axis of Vzz; Mn2's d orbitals hold 5.34 electrons, and dxy + dx²−y² − (dxz + dyz)/2 − dz² is −0.01, with z along the axis of Vzz; Mn3's d orbitals hold 5.35 electrons, and dxy + dx²−y² − (dxz + dyz)/2 − dz² is −0.01, with z along the axis of Vzz. These counts move charge from anions to cations, so they compare only between sites with like neighbours, and to about 0.03 electron. A positive imbalance makes Vzz more positive, but uneven p orbitals, which aren't counted, often outweigh it.", "At Ti, Se1 and Se2, a coarser mesh of k-points may change the gradient by up to a quarter, or by 0.04 × 10²¹ V/m² where it is small.", "At Mn3 the asymmetry comes out as 0.00, with Vzz along c, and 55Mn's coupling and highest NQR line as 0.247 and 0.074 MHz. Only Vzz is given as a value, and it shows only that the gradient is near zero, since in a metal so small a one may be mostly the k-mesh's noise.", "Where the asymmetry is near 1, Vzz's sign and axis say little.", "The remaining notes are on the crystal's structure and ground state.", "The Mn and Ti ions lie on a symmetry axis and, by a rough count from the net moment, may have their d level partly filled, and no run started from a Jahn–Teller distortion that alternates from ion to ion. So r²SCAN could have missed a gap that needs such a distortion, or an order of the orbitals or charges."]}, "run_times": {"this_property": ["r²SCAN single point with electric field gradients, 2 runs (10 atoms, spin-polarised): 1.8 min (10×10×10 k-mesh) and 3.5 min (2,000 k-points) on 16 vCPUs (AMD EPYC).", "r²SCAN single point (10 atoms, 432 k-points, spin-polarised): 77 s on 16 vCPUs (AMD EPYC).", "Together these used 1.8 vCPU-hours."]}}